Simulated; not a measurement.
{"formula": "Cd4Te3Se", "space_group": "P-43m", "property": "point defect", "of": {"defect": "Se on Cd's site"}, "method": {"name": "r²SCAN+rVV10 supercell at one k-point, searched from several starting structures in PBEsol, corrected for its size, and set against HSE06's band edges", "program": "VASP 6.6.1, with our DFT code for the band edges and the permittivity, and pydefect 0.10.1 for the correction", "known_error": "This sort of defect wasn't checked systematically, but donors' levels deeper than 0.1 eV were 0.4 eV from measured ones on average, and anion vacancies' 0.6 eV; formation energies were 0.5 eV off for Schottky and Frenkel pairs, nearly all in halides, and a like calculation of neutral oxygen vacancies was 0.8 eV off."}, "notes": ["Charges from +4 to −2 were calculated, in a supercell of 48 atoms whose images lie 11.1 Å apart. There, at one mean-value k-point, away from Γ, VASP relaxed 28 defect structures with PBEsol, and then, with r²SCAN+rVV10, the best at each charge that the defect held. A relaxation stops, often at its first step in the second functional, once it is predicted to gain under 4 meV more in the first or 8 meV in the second, and that gain is counted. One that runs out of steps may have up to 50 meV left. The size correction (after Kumagai and Oba) uses a static permittivity of 10.5.", "The remaining notes are on the crystal's structure and ground state.", "Without spin–orbit coupling, a narrow gap in r²SCAN+rVV10 of a compound of Sb, Te, Hg or Tl can be too wide as well as too narrow.", "With spin–orbit coupling a gap in r²SCAN+rVV10 is usually too narrow, so it needn't be nearer the real one than the gap without."], "caution": "Some of these results are doubtful; see the notes after them.", "values": {"host_band_gap_eV": 1.44, "stable_charges": [1, 0, -2], "transition_levels": [{"charges": "+1/0", "above_valence_band_eV": 0.19, "below_conduction_band_eV": 1.25}, {"charges": "0/-2", "above_valence_band_eV": 1.35, "below_conduction_band_eV": 0.09}], "formation_energy_with_fermi_level_at_valence_band_top_eV": {"+2": 1.59, "+1": 1.57, "0": 1.76, "-1": 3.27, "-2": 4.47}, "formation_energy_with_fermi_level_in_mid_gap_eV": 1.76, "growth_for_these_energies": {"favours_the_defect": "most", "chemical_potentials_from_elements_at_0_K_eV": {"Se": -0.42, "Cd": -1.03}, "in_equilibrium_with": ["the phases into which the crystal would decompose, in its place", "elemental Te", "solid CdSe from the Materials Project"]}, "opposite_growth": {"chemical_potentials_from_elements_at_0_K_eV": {"Se": -1.45, "Cd": 0.0}, "in_equilibrium_with": ["the phases into which the crystal would decompose, in its place", "elemental Cd", "solid CdTe from the Materials Project"], "adds_to_formation_energy_eV": 2.07}, "unpaired_electrons": {"+1": 1, "0": 0, "-2": 0}, "capture_of_a_carrier": {"charge_before": -2, "captures": "hole", "zero_phonon_line_eV": 1.2, "relaxation_energy_eV": 0.44, "mean_phonon_energy_meV": 9, "huang_rhys_factor": 48.0, "classical_barrier_to_nonradiative_capture_eV": 0.33, "emission_peak_if_radiative_eV": 0.76, "emission_width_at_300_K_eV": 0.36}}, "structure": {"cell": {"a": 6.414}, "sites": [["Cd", "4e", 0.2409, 0.2409, 0.2409], ["Te", "3c", 0, 0.5, 0.5], ["Se", "1a", 0, 0, 0]], "relaxed_in": "r²SCAN+rVV10", "starting_structure": "an ordered model of a disordered alloy, made by putting other elements into a structure from the Materials Project or the Crystallography Open Database and relaxing it with the learned potential PET-OMat"}, "ground_state": {"method": "r²SCAN+rVV10", "program": "our DFT code", "energy_above_hull_meV_per_atom": 11, "magnetic_order": "none"}, "notes_on_the_results": {"notes": ["Aligned by the mean electrostatic potential, HSE06's valence-band top lies 0.23 eV below r²SCAN+rVV10's, and its conduction-band bottom 0.21 eV above r²SCAN+rVV10's, whose gap is 1.01 eV with the supercell's settings. These values leave out spin–orbit coupling, which narrows the ground state's gap by 0.23 eV. Unless it is said below, a deep level stays put while those edges move, so its depth changes by that edge's shift.", "The level (0/−2) takes more than one electron at once (negative U), and there the charge −1 lies 0.16 eV higher.", "At a charge of +1, with one unpaired electron and 59% of the atoms' spin on two Se and one Te, it has 3 Te at 2.74 Å and 1 Se at 3.32 Å, where Cd had 1 Se at 2.68 Å and 3 Te at 2.81 Å, and lies 0.6 Å off the site. At a charge of 0, it has 3 Te at 2.73 to 2.77 Å, where Cd had 1 Se at 2.68 Å and 3 Te at 2.81 Å, and lies 1.0 Å off the site. At a charge of −2, it has 2 Te at 2.62 to 3.06 Å and 1 Cd at 2.64 Å, where Cd had 1 Se at 2.68 Å and 3 Te at 2.81 Å, and lies 1.9 Å off the site, and one Te atom has moved 1.2 Å away from the defect's site.", "At a charge of +2 it or the atoms near it can rearrange, but the best such structure that was found misses being stable by 0.02 eV where it comes nearest: it has 3 Te at 2.74 Å and 1 Se at 2.90 Å, where Cd had 1 Se at 2.68 Å and 3 Te at 2.81 Å.", "These energies put the crystal 11 meV per atom above its competing phases of other formulas, which is within the functional's error, so it is taken as level with them, which narrows the chemical potentials' range or fixes them.", "At a charge of −2 the defect can capture a hole from the valence-band top, which frees 1.20 eV. The atoms then move, by 15.3 amu^½ Å in mass-weighted distance, and give 0.44 eV to phonons, so the emission peaks at 0.76 eV. Of that relaxation, 0.05 eV is the correction for the cell's size, mostly for the ions' polarisation beyond it. The motion and its forces are only those within the cell. By the forces that set off that motion, the phonons' mean energy is 9 meV, and so the Huang–Rhys factor is 48. That makes the band 0.15 eV wide at half its height in the cold, and 0.36 eV at 300 K. The two states' parabolas cross 0.33 eV up, which is the classical barrier to capture without light. Any error in HSE06's gap passes into these energies. This capture is at the level (−1/−2), 1.20 eV above the valence-band top and 0.25 eV below the conduction-band bottom. That isn't among the levels above, since the state at a charge of −1 misses being stable by 0.16 eV where it comes nearest. In that state, with one unpaired electron and 55% of the atoms' spin on one Se, it has 3 Te at 2.63 to 3.13 Å, where Cd had 1 Se at 2.68 Å and 3 Te at 2.81 Å, and lies 1.3 Å off the site. Stiff modes rule the phonons' mean energy, so the Huang–Rhys factor is a lower bound. In our tests in GaN, this method's emission peaks were 0.15 to 0.9 eV too low.", "That near the conduction-band bottom, and at so high a charge, (0/−2) may not lie in the gap at all, given the error of the correction for the cell's size.", "The level (+1/0) lies inside r²SCAN's own valence band, and would leave the gap if it moved with that edge to HSE06's. The level (0/−2) lies inside r²SCAN's own conduction band, and would leave the gap if it moved with that edge to HSE06's. Places off the site weren't searched at a charge of +4, and so small an ion may lie lower at one. Only the nearest neighbours are listed, so longer bonds may be left out.", "Another form of this crystal is 3 meV per atom lower, so this one may be unstable to a distortion that this supercell can't hold."]}, "run_times": {"this_property": ["Our DFT code, r²SCAN single point, 2 runs (8 atoms): 7 s (32 k-points) and 11 s (128 k-points) on 4 vCPUs (AMD EPYC).", "Our DFT code, r²SCAN single point with band energies, 3 runs (8 atoms): from 4 s (32 k-points, bands at 2 k-points) to 10 s (5×5×5 k-mesh, bands at 4 k-points) on 4 vCPUs (AMD EPYC), summing to 21 s.", "Our DFT code, HSE06 single point (8 atoms, 54 k-points): 25 s on 16 vCPUs (AMD EPYC).", "Our DFT code, r²SCAN DFPT Γ-point phonons, permittivity and Born charges with their ground state (8 atoms, 5×5×5 k-mesh, 7×7×7 k-mesh for the density and further k-points of its own for the field's response): 68 s on 16 vCPUs (AMD EPYC).", "pydefect, finite-size charge corrections, 27 runs: 2 to 3 s each on 4 vCPUs, summing to 58 s.", "Its runs, timed or not, include those on the perfect crystal, and any on an element, but not those behind its hull of competing phases."]}}